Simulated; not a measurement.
{"formula": "Ba2ZnAs2", "space_group": "Ibam", "property": "vacancy", "of": {"defect": "As vacancy", "charge": 0}, "method": {"name": "r²SCAN+rVV10 supercell, relaxed in a fixed cell", "program": "dft", "known_error": "In 25 pure metals the vacancy's energy was 0.3 eV from the measured one on average and up to 1.1 eV off, and five vacancies other than O's in compounds with a gap were 0.2 to 1.1 eV too low; no alloy or metallic compound was checked, and of magnetic compounds only two oxides, whose O vacancies were 0.3 and 0.9 eV too high."}, "notes": ["It is in a supercell of 60 atoms that repeats every 12.7 Å.", "In the compound the chemical potential of As is at most its element's, and wherever it is lower, the vacancy costs less by as much.", "This functional tends to spread electrons that may really be localised, with a distortion and a deep level, and no starting structure was made to localise a single one.", "Only the neutral defect was calculated, though in a crystal with a gap a charged one may cost less."], "caution": "Some of these results are doubtful; see the notes after them.", "structure": {"cell": {"a": 6.873, "b": 13.428, "c": 6.545}, "sites": [["Ba", "8j", 0.1959, 0.3609, 0], ["Zn", "4a", 0, 0, 0.25], ["As", "8j", 0.2012, 0.1074, 0]], "relaxed_in": "r²SCAN+rVV10", "starting_structure": "a measured one from the Crystallography Open Database"}, "values": {"formation_energy_with_its_atom_put_in_its_element_eV": 3.3, "the_same_with_no_atom_moved_eV": 3.56, "element_as": "grey As (space group R-3m)", "change_of_net_moment_muB": null}, "ground_state": {"method": "r²SCAN+rVV10", "program": "dft", "energy_above_hull_meV_per_atom": 0, "magnetic_order": "none"}, "notes_on_the_results": {"notes": ["Relaxing moves the nearest atoms: 2 Zn by 0.22 Å inwards on average. The only distance that shortens by 0.4 Å or more, to under 3.6 Å, is Zn–Zn, from 3.27 to 2.83 Å.", "It has no moment in this cell, where both spins share an odd number of electrons equally, though a lone vacancy would have at least one unpaired. The crystal's gap in r²SCAN+rVV10 is 0.88 eV, and the vacancy leaves 1.0 electrons in the conduction band or near it. Electrons or holes crowd the band of so small a cell, and an estimate of that, 0.18 eV, has been taken off the energy. Even so, the vacancy's energy can lie 0.5 eV from a lone one's.", "A learned potential (PET-OMat) gave DFT its first guess, and found no other low minimum by pushing the atoms around this vacancy.", "The remaining notes are on the crystal's structure and ground state.", "Learned potentials relaxed some other structures of this formula and put them higher, and DFT didn't calculate them, so one may still be lower.", "At its size, the gap in r²SCAN+rVV10 is typically 20 to 40% too narrow, by our tests, and can be under half the real one."]}, "run_times": {"this_property": ["The learned potential PET-OMat, relaxations of a supercell with a vacancy (59 atoms, 1 defect position): 26 s on 16 vCPUs (Intel Xeon).", "r²SCAN+rVV10 relaxation in a fixed cell, 2 runs (9 k-points): 58 s (60 atoms, 4 steps) and 73 s (59 atoms, 5 steps) on 16 vCPUs (AMD EPYC).", "r²SCAN+rVV10 single point, 4 runs (59 atoms): from 35 s (9 k-points) to 86 s (9 k-points, spin-polarised) on 16 vCPUs (AMD EPYC), summing to 4.6 min.", "r²SCAN+rVV10 single point, 2 runs (10 atoms): 11 s (54 k-points) and 15 s (144 k-points) on 4 vCPUs (AMD EPYC).", "Together these used 2.0 vCPU-hours.", "Its runs, timed or not, include those on the perfect crystal, but not any shared ones behind its element's energy."]}}